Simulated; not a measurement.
{"formula": "Fe4CoPt3", "space_group": "I4/mmm", "property": "orbital make-up of the electronic states", "method": {"name": "r²SCAN, with Löwdin's projections of the states", "program": "our DFT code", "known_error": "In our tests on 61 crystals, our DFT code and VASP agreed within 0.05 eV on a centre and 1 point on a share nine times in ten, but another choice of orbitals often changes a share by 10 to 60% of itself, and typically moves a centre by 0.1 eV, or by 0.3 for an early metal's d and 0.7 for a metal's p."}, "notes": ["Our DFT code projects the states on free atoms' orbitals, made orthogonal by Löwdin's method, and our own script averages over energy, so counts and shares are approximate.", "A shell's centre is the mean energy of the middle 80% of its filled states, over all its element's atoms, and its marks are the means around their 10% and 90% points. Its count includes its share of the bonds, so a formally empty shell has one too.", "Energies are from the Fermi level, and states are counted down to −12 eV. A shell may have gaps between its marks, so its centre is a mean and needn't be a level. Weight in a distant band can pull a mark far out, and the centre too.", "Densities of states are of both spins, and are converged to about 5%, except beside narrow peaks and in dips. Those at the Fermi level are averaged over about 0.1 eV, so beside a steep edge they take in its tail.", "The rest of the states lies in shells that aren't named, such as most elements' outer s, or in no orbital, as between the atoms. Most metals' empty p shells aren't projected on, so their neighbours' counts and shares take in part of that weight.", "These states are calculated without spin–orbit coupling, which would split Pt 5d.", "The remaining notes are on the crystal's structure and ground state.", "r²SCAN puts the magnetic metals Cr, Fe and Co too low in energy beside many of their compounds, so one that has been made can seem unstable, most of all where that element is among its competing phases.", "r²SCAN can give a metal moments that are too large, or that the real one lacks, and can choose the wrong order."], "values": {"filled_shells": {"Fe 3d": {"electrons_per_atom": 6.5, "centre_eV": -3.39, "lower_mark_eV": -5.6, "upper_mark_eV": -0.9}, "Co 3d": {"electrons_per_atom": 7.8, "centre_eV": -2.37, "lower_mark_eV": -4.6, "upper_mark_eV": -0.9}, "Pt 5d": {"electrons_per_atom": 9.0, "centre_eV": -3.95, "lower_mark_eV": -6.1, "upper_mark_eV": -1.5}}, "states_at_the_fermi_level_per_eV_per_atom": 0.85, "mean_states_per_eV_per_atom_in_ranges_from_the_fermi_level": {"−1.5 to 0 eV": 0.87, "−0.3 to 0 eV": 0.78, "0 to 0.3 eV": 0.75, "0 to 1.5 eV": 0.86}, "shares_at_the_fermi_level_percent": {"Fe 3d": 65, "Pt 5d": 14, "Co 3d": 9, "the rest": 12}, "states_at_the_fermi_level_per_eV_per_atom_of_its_element": {"Fe 3d": 1.1, "Co 3d": 0.6, "Pt 5d": 0.31}}, "structure": {"cell": {"a": 3.876, "c": 14.251}, "sites": [["Fe", "8g", 0, 0.5, 0.1202], ["Co", "2a", 0, 0, 0], ["Pt", "2b", 0, 0, 0.5], ["Pt", "4e", 0, 0, 0.2497]], "relaxed_in": "r²SCAN", "starting_structure": "a calculated one from the Alexandria database"}, "ground_state": {"method": "r²SCAN", "program": "our DFT code", "energy_above_hull_meV_per_atom": 56, "magnetic_order": "ferromagnetic"}, "notes_on_the_results": {"notes": ["Within 1.5 eV of the Fermi level the density of states, per eV and atom and averaged over about 0.1 eV, is highest (1.80) at the lower end of that range. Within 1.5 eV of the Fermi level it is lowest (0.47) at −0.70 eV."]}, "run_times": {"this_property": ["Our DFT code, r²SCAN single point with density of states (8 atoms, 10×10×10 k-mesh, 18×18×18 k-mesh for the density of states, spin-polarised): 65 s on 16 vCPUs (AMD EPYC)."]}}